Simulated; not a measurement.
{"formula": "Mn7GaN2", "space_group": "P4/mmm", "property": "plasma frequency and Fermi velocity", "method": {"name": "r²SCAN", "program": "The DFT code and BoltzTraP2 26.3.1", "known_error": "In our tests on 28 metals, its plasma frequencies missed the measured ones by 13% in the median and were mostly too high, most of all in the magnets Fe and FeSn, at 1.7 and 2.6 times the measured."}, "notes": ["BoltzTraP2 interpolated the bands from 165 irreducible k-points. The sums over the Fermi surface are at 300 K, without spin–orbit coupling. The plasma frequency is Drude's, unscreened. All electrons are taken to have one mean free path λ, which isn't calculated. Correlations that make electrons heavier are left out.", "These are the figures of the magnetic order that is given, and can change much with that order.", "The remaining notes are on the crystal's structure and ground state.", "r²SCAN can give a metal moments that are too large, or that the real one lacks, and can choose the wrong order.", "r²SCAN's large moments on Mn made several metals' volumes over 5% too large in our tests."], "caution": "The crystal's structure or ground state is in some doubt; see the notes after the results.", "structure": {"cell": {"a": 4, "c": 7.788}, "sites": [["Mn", "1a", 0, 0, 0], ["Mn", "1b", 0, 0, 0.5], ["Mn", "1c", 0.5, 0.5, 0], ["Mn", "4i", 0, 0.5, 0.2561], ["Ga", "1d", 0.5, 0.5, 0.5], ["N", "2g", 0, 0, 0.2521]], "relaxed_in": "r²SCAN", "starting_structure": "a calculated one, made by putting other elements into a structure from the Materials Project or the Crystallography Open Database and relaxing it with the learned potential PET-OMat"}, "values": {"plasma_frequency_eV": 2.71, "rms_fermi_velocity_1e5_m_per_s": 2.79, "resistivity_times_mean_free_path_1e-16_ohm_m2": 21.3, "lowest_plasma_frequency_eV": 2.05, "highest_plasma_frequency_eV": 2.99, "resistivity_times_mean_free_path_along_best_axis_1e-16_ohm_m2": 17.4, "resistivity_times_mean_free_path_along_worst_axis_1e-16_ohm_m2": 38.3, "spin_polarisation_of_current_percent": 19}, "ground_state": {"method": "r²SCAN", "program": "dft", "energy_above_hull_meV_per_atom": 3, "magnetic_order": "ferrimagnetic", "kind_of_order_is_decided_in_this_method": false}, "notes_on_the_results": {"notes": ["The plasma frequency is 2.99 eV in the ab plane and 2.05 along c, with a root mean square of 2.71.", "The resistivity times λ is 17.4 × 10⁻¹⁶ Ω m² in the ab plane and 38.3 along c, with a harmonic mean of 21.3.", "The mean plasma frequency is 2.09 eV for the majority spin and 1.72 eV for the minority spin, which add in squares. In these sums the two spins have 0.12 and 0.33 states per eV and atom, with root-mean-square velocities of 4.18 and 2.07 × 10⁵ m/s. With one relaxation time, the current's spin polarisation is 19%, in favour of the majority spin.", "The remaining notes are on the crystal's structure and ground state.", "The magnetic order is undecided, since the lowest states are too close to rank with confidence."]}, "run_times": {"this_property": ["r²SCAN single point with band energies, 3 runs (10 atoms, 810 k-points, spin-polarised): from 15 s (bands at 72 k-points) to 24 s (bands at 320 k-points) on 16 vCPUs (AMD EPYC), summing to 57 s.", "BoltzTraP2, band interpolation and Boltzmann transport, 2 runs (10 atoms, 11 bands): 5 s (72 irreducible k-points) and 6 s (165 irreducible k-points) on 4 vCPUs (AMD EPYC).", "Together these used 16 vCPU-minutes."]}}